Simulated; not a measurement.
{"formula": "CaY2Zn4Si4", "space_group": "Immm", "property": "optical response and colour of a metal", "method": {"name": "r²SCAN", "program": "dft", "known_error": "In our tests on 21 metals, its reflectance near 633 nm missed the measured one by 4 percentage points in the median, but by 19 to 28 in copper, TiN and AuAl₂, and in an earlier test by 38 in VN."}, "notes": ["The spectrum is that of independent particles, without local fields or spin–orbit coupling. The free electrons' damping isn't calculated, but taken as 0.1 eV. The transitions between bands are smeared by 0.1 eV, and their lifetimes, which would smooth peaks and dips, are left out.", "A reflectance is a flat surface's at normal incidence, and the colour is that of its mirror reflection in daylight. They and ε are means over polarisations. The film is free-standing and has that mean ε, and the sunlight is AM1.5G. The sphere is far smaller than the wavelength, and a value for a range is a mean over photon energy.", "The lowest plasmon is taken as the first energy at which ε₁ rises through zero with an ε₂ under 2, or under 5 if that zero is sharp. The strongest peak of energy loss can lie far higher. Over 8 eV ε₁ often grazes zero, so the plasmon can be many eV wide, and another zero could have counted. Its energy hasn't been tested against measurement."], "structure": {"cell": {"a": 4.088, "b": 4.108, "c": 24.426}, "sites": [["Ca", "2a", 0, 0, 0], ["Y", "4j", 0.5, 0, 0.3561], ["Zn", "4i", 0, 0, 0.2506], ["Zn", "4j", 0.5, 0, 0.0943], ["Si", "4i", 0, 0, 0.4517], ["Si", "4j", 0.5, 0, 0.19]], "relaxed_in": "r²SCAN", "starting_structure": "a calculated one from the Open Quantum Materials Database"}, "values": {"unscreened_plasma_energy_of_free_electrons_eV": 3.38, "least_unscreened_plasma_energy_over_polarisations_eV": 2.91, "polarisation_of_plasmon_and_onset": "along b", "lowest_plasmon_eV": 14.82, "interband_onset_eV": null, "reflectance_percent": {"450 nm": 47, "550 nm": 49, "633 nm": 49, "650 nm": 49}, "permittivity_at_633_nm": {"ε1": 6.6, "ε2": 19}, "interband_ε2": {"0.5 eV": 23, "0.75 eV": 22, "1 eV": 17, "1.25 eV": 19, "1.5 eV": 21, "2 eV": 18, "3 eV": 17, "5 eV": 9.1}, "colour_CIELAB": {"L*": 75, "a*": -1, "b*": 1, "C*": 2}, "sunlight_absorbed_by_an_opaque_piece_percent": 50, "daylight_through_a_10_nm_film_percent": 23, "width_of_hyperbolic_range_eV": 0.0, "absorption_of_a_small_sphere_in_water_um2_per_um3": {"400 to 700 nm": 12, "700 to 1350 nm": 5.0}, "mean_interband_ε2_from_800_to_2500_nm": 20}, "ground_state": {"method": "r²SCAN", "program": "dft", "energy_above_hull_meV_per_atom": 37, "magnetic_order": "none"}, "notes_on_the_results": {"notes": ["The free electrons' plasma energy is 3.38 eV (3.5 along a, 3.7 along b and 2.9 along c). The plasmon is given for light polarised along b, where the crystal conducts best. That polarisation's ε₁ first rises through zero at 0.82 eV, but with an ε₂ of 17 that is too damped to count as a plasmon. The lowest zero that is sharp, or has little loss, is the plasmon at 14.82 eV.", "For light polarised along b, the ε₂ of the transitions between bands is already over 1 at 0.3 eV, the lowest energy that is looked at, so no onset is given. A clear window, in which it stays under 1 just above the plasmon, is looked for only where the plasmon lies under 5 eV.", "At 633 nm, depending on the polarisation, it reflects 50% along a, 46% along b and 51% along c, a contrast of 5 points.", "The absorption of a small sphere of it in water has no strong, clear peak between 0.5 and 5 eV, but rises to 58 μm² per μm³ by 5 eV. The sphere's plasmon needs ε₁ near −3.5 and a small ε₂.", "From 3.46 eV to 4.01 eV, ε₁ is negative for one polarisation and positive for another, and that is the widest of several such stretches. But to count as hyperbolic it has to be larger in size than ε₂ in both, and no such range is 0.05 eV wide. Within that stretch it comes nearest at 3.88 eV, where ε is −0.25 + 13i along a, 1.8 + 15i along b and −2.6 + 17i along c."]}, "run_times": {"this_property": ["r²SCAN single point with independent-particle optics (11 atoms, 288 k-points, 124 bands, k·p interpolation between the k-points): 2.2 min on 4 vCPUs (AMD EPYC)."]}}